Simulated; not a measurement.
{"formula": "HfZr2Cu", "space_group": "P4/mmm", "property": "relaxed structure and formation energy", "method": {"name": "r²SCAN", "program": "dft", "known_error": "On alloys and other crystals with few anions or none in our tests, it missed measured formation enthalpies by 0.05 eV per atom and volumes by 1.5% on average. Its competing phases and elements may have used any of our builds. Put on one zero, their energies agreed within 0.13 meV per atom in nine of ten, but about one magnetic run in fifty ended in another state."}, "notes": ["A learned potential took the relaxation's first steps, and DFT finished it. No distortion of lower symmetry was looked for, except any that an order of spins or orbitals brings, so the crystal may be unstable against one.", "The values with spin–orbit coupling rest on a further run, with no atom moved. All the others leave it out.", "The hull is built from a list of measured and predicted phases of these elements, in the same method. Most of those were relaxed by a learned potential and then loosely by DFT, which in a few left the potential's cell as it was.", "In our tests the cohesive energies of 22 transition metals missed by 0.4 eV per atom on average, and a compound carries its elements' errors in proportion.", "The states at the Fermi level are averaged over about 0.1 eV.", "The formation energy is relative to hcp Hf, ω-Zr (lower in r²SCAN than its usual form) and fcc Cu.", "Our list of phases has no other structure of this formula, so none was compared."], "values": {"formation_energy_eV_per_atom": -0.079, "energy_above_hull_meV_per_atom": 32, "cohesive_energy_eV_per_atom": 5.49, "band_gap_eV": 0.0, "states_at_fermi_level_per_eV_per_atom": 0.62, "unenhanced_sommerfeld_coefficient_mJ_per_K2_per_mol_of_atoms": 1.46, "density_g_per_cm3": 8.82, "volume_Å3_per_atom": 19.99, "magnetic_order": "none", "formation_energy_with_spin_orbit_eV_per_atom": -0.083, "band_gap_with_spin_orbit_eV": 0.0, "states_at_fermi_level_with_spin_orbit_per_eV_per_atom": 0.59, "dimensions_of_bonding": 3, "is_polar": false, "nearest_neighbours_Å": {"Zr–Cu": 2.86, "Hf–Zr": 3.15}, "neighbours": {"Hf": "8 Zr at 3.15 Å and 4 Hf at 3.17 Å [cuboctahedron]", "Zr": "4 Cu at 2.86 Å, 4 Hf at 3.15 Å and 5 Zr (4 at 3.17 and 1 at 3.55 Å)", "Cu": "8 Zr at 2.86 Å and 4 Cu at 3.17 Å [distorted cuboctahedron]"}, "shortest_distances_of_other_pairs_Å": {"Hf–Cu": 3.98}, "lowest_mixture_of_other_formulas": [{"formula": "HfZrCu", "space_group": "I4mm", "share_of_atoms": 0.5, "formation_energy_eV_per_atom": -0.143, "structure_is_from": "OQMD"}, {"formula": "Zr2Cu", "space_group": "I4/mmm", "share_of_atoms": 0.25, "formation_energy_eV_per_atom": -0.128, "structure_is_from": "the Materials Project"}, {"formula": "HfZr2", "space_group": "P6/mmm", "share_of_atoms": 0.25, "formation_energy_eV_per_atom": -0.03, "structure_is_from": "OQMD"}], "energy_above_that_mixture_meV_per_atom": 32}, "structure": {"cell": {"a": 3.168, "c": 7.969}, "sites": [["Hf", "1a", 0, 0, 0], ["Zr", "2h", 0.5, 0.5, 0.2775], ["Cu", "1b", 0, 0, 0.5]], "relaxed_in": "r²SCAN", "before_relaxation": {"source": "a calculated one from the Alexandria database", "space_group": "P4/mmm", "cell": {"a": 3.189, "c": 7.949}, "sites": [["Hf", "1a", 0, 0, 0], ["Zr", "2h", 0.5, 0.5, 0.2753], ["Cu", "1b", 0, 0, 0.5]]}}, "notes_on_the_results": {"notes": ["The relaxed crystal is itself among the listed phases, one from Alexandria.", "No lower state came from starting with parallel or opposed spins."]}, "run_times": {"relaxation_and_ground_state": ["The learned potential PET-MAD, first guess at the structure, which DFT may not use (4 atoms): 8 s on 4 vCPUs (AMD EPYC).", "r²SCAN single point, 11 runs: from 7 s (4 atoms, 100 k-points, spin-polarised) to 23 s (8 atoms, 256 k-points, spin-polarised, light settings) on 4 vCPUs (AMD EPYC), summing to 2.4 min.", "r²SCAN relaxation (4 atoms, 486 k-points, 6 steps): 13 s on 4 vCPUs (AMD EPYC).", "r²SCAN relaxation (4 atoms, 2,700 k-points, 5 steps): 15 s on 16 vCPUs (AMD EPYC).", "r²SCAN single point with band energies (4 atoms, 576 k-points, bands at 256 k-points): 20 s on 4 vCPUs (AMD EPYC).", "r²SCAN single point with density of states (4 atoms, 2,000 k-points): 17 s on 4 vCPUs (AMD EPYC).", "r²SCAN+SOC single point with density of states (4 atoms, 2,000 k-points): 21 s on 16 vCPUs (AMD EPYC).", "Together these used 23 vCPU-minutes."]}}